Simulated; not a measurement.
{"formula": "HfZr2N3", "space_group": "P-3m1", "property": "relaxed structure and formation energy", "method": {"name": "r²SCAN", "program": "dft", "known_error": "On compounds other than oxides and halides in our tests, it missed measured formation enthalpies by 0.06 eV per atom and volumes by 1.6% on average. Its competing phases and elements may have used any of our builds. Put on one zero, their energies agreed within 0.13 meV per atom in nine of ten, but about one magnetic run in fifty ended in another state."}, "notes": ["A learned potential took the relaxation's first steps, and DFT finished it. No distortion of lower symmetry was looked for, except any that an order of spins or orbitals brings, so the crystal may be unstable against one.", "The values with spin–orbit coupling rest on a further run, with no atom moved. All the others leave it out.", "The hull is built from a list of measured and predicted phases of these elements, in the same method. Most of those were relaxed by a learned potential and then loosely by DFT, which in a few left the potential's cell as it was.", "In our tests the cohesive energies of 22 transition metals missed by 0.4 eV per atom on average, and a compound carries its elements' errors in proportion.", "The states at the Fermi level are averaged over about 0.1 eV.", "A label such as N1 counts that element's sites, in the structure's order.", "The formation energy is relative to hcp Hf, ω-Zr (lower in r²SCAN than its usual form) and N₂ molecules."], "structure": {"cell": {"a": 3.227, "c": 7.921}, "sites": [["Hf", "1a", 0, 0, 0], ["Zr", "2d", "1/3", "2/3", 0.3346], ["N", "1b", 0, 0, 0.5], ["N", "2d", "1/3", "2/3", 0.8406]], "relaxed_in": "r²SCAN", "before_relaxation": {"source": "a calculated one from the Open Quantum Materials Database", "space_group": "P-3m1", "cell": {"a": 3.233, "c": 7.939}, "sites": [["Hf", "1a", 0, 0, 0], ["Zr", "2d", "1/3", "2/3", 0.3342], ["N", "1b", 0, 0, 0.5], ["N", "2d", "1/3", "2/3", 0.8418]]}}, "values": {"formation_energy_eV_per_atom": -1.924, "energy_above_hull_meV_per_atom": 40, "cohesive_energy_eV_per_atom": 7.28, "band_gap_eV": 0.0, "states_at_fermi_level_per_eV_per_atom": 0.32, "unenhanced_sommerfeld_coefficient_mJ_per_K2_per_mol_of_atoms": 0.75, "density_g_per_cm3": 9.36, "volume_Å3_per_atom": 11.91, "magnetic_order": "none", "formation_energy_with_spin_orbit_eV_per_atom": -1.923, "band_gap_with_spin_orbit_eV": 0.0, "states_at_fermi_level_with_spin_orbit_per_eV_per_atom": 0.32, "dimensions_of_bonding": 3, "is_polar": false, "nearest_neighbours_Å": {"Hf–N": 2.25, "Zr–N": 2.28}, "neighbours": {"Hf": "6 N at 2.25 Å, 6 Hf at 3.23 Å and 6 Zr at 3.24 Å [HfN₆ octahedron]", "Zr": "6 N (3 at 2.28 and 3 at 2.32 Å), 9 Zr (3 at 3.22 and 6 at 3.23 Å) and 3 Hf at 3.24 Å [ZrN₆ octahedron]", "N1": "6 Zr at 2.28 Å", "N2": "3 Hf at 2.25 Å and 3 Zr at 2.32 Å"}, "lowest_mixture_of_other_formulas": [{"formula": "HfZrN2", "space_group": "P6_3/mmc", "share_of_atoms": 0.667, "formation_energy_eV_per_atom": -1.97, "structure_is_from": "Alexandria"}, {"formula": "ZrN", "space_group": "P6_3/mmc", "share_of_atoms": 0.333, "formation_energy_eV_per_atom": -1.953, "structure_is_from": "our own calculations"}], "energy_above_that_mixture_meV_per_atom": 40}, "notes_on_the_results": {"notes": ["Through its 6 N, Hf shares edges with 6 Hf and 6 Zr, and corners with 6 Zr. Through its 6 N, Zr shares edges with 3 Hf and 9 Zr, and corners with 3 Hf and 3 Zr (Zr–N–Zr 180°).", "The ZrN in the mixture lies 16 meV per atom below a measured form, which is in space group Fm-3m (COD 1538058).", "Another structure of this formula, one from Alexandria in space group Immm, lies 1 meV per atom above the crystal, which counts as a tie, and has nearly the same volume.", "No lower state came from starting with parallel spins."]}, "run_times": {"relaxation_and_ground_state": ["The learned potential PET-MAD, first guess at the structure, which DFT may not use (6 atoms): 11 s on 4 vCPUs (AMD EPYC).", "r²SCAN single point, 5 runs (6 atoms): from 6 s (144 k-points, spin-polarised) to 12 s (605 k-points, spin-polarised, light settings) on 4 vCPUs, summing to 40 s.", "r²SCAN relaxation, 2 runs (6 atoms, 5 steps): 7 s (576 k-points) and 17 s (1,125 k-points) on 4 vCPUs.", "r²SCAN single point with band energies (6 atoms, 576 k-points, bands at 323 k-points): 30 s on 4 vCPUs (AMD EPYC 7R43).", "r²SCAN single point with density of states (6 atoms, 243 k-points, 1,944-point k-mesh for the density of states): 4 s on 4 vCPUs (AMD EPYC 9R05).", "r²SCAN+SOC single point with density of states (6 atoms, 243 k-points, 1,944-point k-mesh for the density of states): 20 s on 4 vCPUs (Intel Xeon 6975P-C).", "Together these used 8.6 vCPU-minutes."]}}